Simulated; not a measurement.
{"reaction": "[Cu(CH₄N₂O)(H₂O)₅]²⁺ + e⁻ ⇌ [Cu(CH₄N₂O)(H₂O)₂]⁺ + 3 H₂O", "what": "Reduction of Cu(II) with 1 × urea, at a net charge of +2, to Cu(I), with no proton", "ligand": {"name": "urea", "as_a_neutral_molecule": "CH₄N₂O", "SMILES_without_its_movable_protons,_and_with_its_donors_numbered": "[NH2:2]C([NH2:3])=[O:1]"}, "about": "An equilibrium in water at 25 °C and infinite dilution, of the sort that decides what wet etches, cleans and polishes dissolve and keep in solution. A complex here has one central atom, and is given in its lowest form found, with whatever number of bound waters that has. Ions and ligands are crossed to fill series, so many of these species would really precipitate, polymerise or react further, or form too slowly to be seen, and none of that is considered.", "series": ["Reduction of M(II) with 1 × urea, at a net charge of +2, to M(I), with no proton", "Reduction of Cu(II) with 1 × L, at a net charge of +2, to Cu(I), with no proton", "Reduction of Cu(II) with n × urea, at a net charge of +2, to Cu(I), with no proton", "Reduction of Cu(II) with 1 × urea, at a net charge of q, to Cu(I), with no proton"], "method": {"solvent": "There are two models of the water, both inside a continuum. The fuller one gives each solute 12 explicit outer waters, beyond any that are bound to its centre. The other has no outer waters. The continuum has no hydrogen bonds, and hydrates small or highly charged ions too weakly, so without outer waters a reaction that neutralises charge is often too favourable by many powers of ten.", "structures": "The learned potential OrbMol-v2, with a cheap continuum and corrections from DFT, searched the number of bound waters, the donors, the protons' places, the shape and the conformation. The lowest forms were then relaxed in B3LYP-D4 by PySCF, in C-PCM water with SMD's radii, with def2-SVP on H to F, def2-TZVP on heavier atoms (less the main groups' f functions), and diffuse functions on N, chalcogens and halogens. They were ranked by their free energy in ωB97M-V, the main method, less 8 kJ/mol for each bound water, which is our estimate of its gain from outer waters. The lowest was given outer waters, as were any close second and any likely form with one or two more bound waters, which may last only among outer ones. The lowest of those was then taken, by that method and the potential's vibrations, or by DFT's own where those were in doubt. It's used in every method. The model with no outer waters uses the form from which that cluster was begun, which needn't be its own lowest. Except under its clusters, a species is described below as it is with no outer waters.", "outer_waters": "The learned potential searched about 250 arrangements of the outer waters on that form, and B3LYP-D4 relaxed the whole of the likeliest cluster in which the solute keeps its protons and ligands. Its vibrations are from one-sided differences of DFT's forces, less the potential's estimate of their anharmonic error. A solute X has the chemical potential of X(H₂O)₁₂, less that of (H₂O)₁₂ at a twelfth of the liquid's concentration. One minimum so stands for the liquid's many arrangements. Bound waters may come off as it relaxes, which leaves more than 12 outer ones, and those further ones are subtracted at water's own chemical potential. The solute's conformation isn't searched again among the waters, so it may keep an inner hydrogen bond that they would really open. A free ligand, or an ion with only water's ligands, usually has the mean of two or three independent searches. Any CCSD(T) value with outer waters is ωB97M-V's, plus what CCSD(T) changes in the reaction without them, in which each proton is for this counted as H₃O⁺ less H₂O. There is none if a species has another form among the waters.", "free_energies": "All methods share the terms for nuclear motion: a rigid rotor with B3LYP-D4's unscaled harmonic vibrations, from differences of its forces, with Grimme's free-rotor entropy for modes under about 100 cm⁻¹. Small imaginary wavenumbers, which waters' nearly free turns often give, count as real. The terms include the spin's multiplicity and the symmetry number, which for a complex and its clusters is that of its donors on the nearest ideal polyhedron, halved if it's chiral and its ligand isn't. A linear complex has the whole molecule's, if that is larger. Other forms, conformers and orbital degeneracy aren't counted. Solutes are at 1 mol/L, and water is the pure liquid.", "energies": "Final energies are single points by PySCF, in the def2-TZVPD basis with density fitting, in SMD's continuum of water at 25 °C, with SMD18's radii for Br and I and at least 2 Å for each metal. Elements past Kr have def2's scalar-relativistic core potentials, and there is no other relativity, no spin–orbit coupling and no counterpoise correction. The second continuum is C-PCM, with 1.2 times the van der Waals radii (1.32 Å for H, and at least 2.4 Å for metals) and no surface tensions. The values in a vacuum are on the same structures. There most ions with two or more negative charges don't bind their last electrons, which only the basis holds in. Open shells are unrestricted. Several fillings of the centre's open shell were tried where its levels lie close.", "water": "With outer waters, a water molecule's chemical potential is the step from (H₂O)₁₂ to (H₂O)₁₃, by the means of about 16 searches of each. Without them, it's that of one molecule in the continuum, at 55.34 mol/L.", "protons": "With outer waters, the proton's chemical potential is calculated, as the step from (H₂O)₁₂ to H⁺(H₂O)₁₂. Without them it isn't calculated: its hydration free energy is −1112.5 kJ/mol, which Tissandier and colleagues derived from measurements (as given by Kelly, Cramer and Truhlar, J. Phys. Chem. B 111, 408).", "electrons": "The electron is at the standard hydrogen electrode, with H₂ gas at 1 bar calculated in the same method.", "properties": "Charges, spins and Wiberg's bond orders are of ωB97M-V's orbitals in SMD, in intrinsic atomic orbitals that are built on the free atoms' Hartree–Fock orbitals. The frontier levels are that calculation's too, where the lowest empty one is often a diffuse state, and the dipole is about the centre of mass.", "tests": "Of 464 species that were searched again with twice the starts, 13 came out over 14 kJ/mol lower with outer waters, which is 2.5 powers of ten in a constant, and 13 as much higher. The largest fall was 25 kJ/mol. Of 925 searches of outer waters on ions that had several, 1 ended over 25 kJ/mol above their middle one, or the lower of two. Such a stray is left out, but wouldn't be noticed in a complex with a ligand, which nearly always has only one. In 189 reactions with no outer waters, ωB97M-V/def2-QZVPPD was 2.9 kJ/mol from the main method on average (4.2% of their free energies' mean size). In 189 reactions with no outer waters, ωB97M-V by Psi4 was 0.9 kJ/mol from the main method on average (1.3% of their free energies' mean size).", "runs": "The runs below include those on rival forms, whose warnings needn't apply to the forms that are used."}, "results": [{"model": "with 12 outer waters", "equation": "[Cu(CH₄N₂O)(H₂O)₅]²⁺ + e⁻ ⇌ [Cu(CH₄N₂O)(H₂O)₂]⁺ + 3 H₂O", "known_error": "Against 76 potentials that were measured, or follow from measured constants, ωB97M-V's values with 12 outer waters were 0.20 V off on average (34% of their mean size), with a mean error of +0.12. The other methods' average misses were: PBE0-D3(BJ) 0.19, r²SCAN-D4 0.31, CCSD(T) 0.08 (on 12). Between like-charged cases that differ only in the ion or the ligand, the 104 changes were off by 35% of their measured mean size, and 96% of the 83 of 0.2 V or more had the right sign. Within one oxidation state, the 46 changes were off by 14% of their measured mean size, and 100% of the 35 of 0.2 V or more had the right sign. The check of ωB97M-V, whose marks were 0.3 V, 50% and 85%, was passed. For the 13 with this case's charges, the mean error was +0.08, with a standard deviation of 0.17. For the 12 with this ion, the mean error was −0.09, with a standard deviation of 0.09. Too few have this ligand to give an error for those.", "scatter": "Independent searches of one solute's outer waters scatter by about 6 kJ/mol, which here is a standard deviation of about 0.08 in the value.", "standard potential against the hydrogen electrode, in V": {"ωB97M-V": 0.21, "PBE0-D3(BJ)": 0.38, "r²SCAN-D4": 0.12}, "agreement": "The 3 methods agree in sign, and span 0.26, or 124% of ωB97M-V's value. They share the structures and the model of the water, whose errors aren't in that spread."}, {"model": "with no outer waters", "equation": "[Cu(CH₄N₂O)(H₂O)₅]²⁺ + e⁻ ⇌ [Cu(CH₄N₂O)(H₂O)₂]⁺ + 3 H₂O", "known_error": "Against 76 potentials that were measured, or follow from measured constants, ωB97M-V's values with no outer waters were 0.47 V off on average (83% of their mean size), with a mean error of +0.43. The other methods' average misses were: PBE0-D3(BJ) 0.36, r²SCAN-D4 0.27, LC-ωPBE-D3(BJ) 0.44, CCSD(T) 0.29 (on 12). Between like-charged cases that differ only in the ion or the ligand, the 104 changes were off by 29% of their measured mean size, and 99% of the 83 of 0.2 V or more had the right sign. Within one oxidation state, the 46 changes were off by 18% of their measured mean size, and 100% of the 35 of 0.2 V or more had the right sign. The check of ωB97M-V, whose marks were 0.3 V, 50% and 85%, was missed. For the 13 with this case's charges, the mean error was +0.54, with a standard deviation of 0.17. For the 12 with this ion, the mean error was +0.38, with a standard deviation of 0.18. Too few have this ligand to give an error for those.", "standard potential against the hydrogen electrode, in V": {"ωB97M-V": 0.68, "PBE0-D3(BJ)": 0.5, "r²SCAN-D4": 0.28, "LC-ωPBE-D3(BJ)": 0.77}, "agreement": "The 4 methods agree in sign, and span 0.49, or 72% of ωB97M-V's value. They share the structures and the model of the water, whose errors aren't in that spread.", "in_another_continuum": {"ωB97M-V in C-PCM": 0.8}}], "free_energy's_parts_kJ_per_mol, with H₂ as the reductant": {"ωB97M-V energy in a vacuum": 675.2, "ωB97M-V SMD solvation": 480.0, "the protons' cited hydration": -1112.5, "B3LYP-D4 nuclear motion, with spin and symmetry": -108.0, "total with no outer waters": -65.4, "ωB97M-V change to the model with outer waters": 44.8, "total with 12 outer waters": -20.6}, "species": [{"species": "[Cu(CH₄N₂O)(H₂O)₅]²⁺", "spin": "doublet", "spins_tried": ["doublet"], "ωB97M-V_⟨S²⟩": 0.751, "coordination_number": 6, "shape": "octahedral", "opposite_each_other": ["H₂O and H₂O", "H₂O and H₂O", "H₂O and carbonyl O of CH₄N₂O"], "bonds_to_the_centre": [{"donor": "carbonyl O of CH₄N₂O", "B3LYP-D4_lengths_Å": [1.952], "ωB97M-V_bond_orders": [0.24]}, {"donor": "H₂O", "B3LYP-D4_lengths_Å": [2.023, 2.044, 2.047, 2.336, 2.369], "ωB97M-V_bond_orders": [0.17, 0.17, 0.17, 0.07, 0.06]}], "ωB97M-V_charges_e": {"Cu": 1.46, "CH₄N₂O": 0.11, "H₂O, on average": 0.08}, "ωB97M-V_spin_on_the_centre": 0.8, "most_positive_proton": {"on": "O", "ωB97M-V_charge_e": 0.441, "B3LYP-D4_bond_length_Å": 0.973}, "ωB97M-V_levels_eV": {"highest filled": -10.456, "lowest empty": -0.981}, "ωB97M-V_dipole_D": 4.24, "ωB97M-V_SMD_solvation_energy_kJ_per_mol": -841.8, "B3LYP-D4_zero_point_energy_kJ_per_mol": 489.2, "symmetry_number": 4, "searched": {"relaxations by the learned potential": 176, "constitutions ranked by DFT": 22, "forms that DFT began to relax": 9}, "other_forms": [{"form": "[Cu(CH₄N₂O)(H₂O)₄]²⁺", "spin": "doublet", "shape": "square pyramidal", "donors": {"carbonyl O of CH₄N₂O": 1, "H₂O": 4}, "free_energy_above_it_with_no_outer_waters_kJ_per_mol": {"ωB97M-V": 8.0, "PBE0-D3(BJ)": 4.8, "r²SCAN-D4": 7.8, "LC-ωPBE-D3(BJ)": 1.5}}], "B3LYP-D4_harmonic_wavenumbers_cm⁻¹": "10i 33 53 68 76 79 86 105 107 122 127 143 162 166 168 189 196 202 217 223 226 291 315 320 358 373 378 390 393 474 501 507 520 546 638 642 654 665 696 772 1044 1070 1142 1502 1555 1569 1572 1577 1581 1584 1616 1633 3419 3567 3640 3696 3731 3735 3736 3758 3763 3806 3810 3812 3840 3840", "B3LYP-D4_atoms_Å": "Cu 0.000 0.000 0.000; N 2.471 -1.761 1.316; C 1.239 -2.021 1.769; N 1.075 -2.909 2.764; O 0.204 -1.450 1.290; H 3.279 -2.246 1.695; H 2.587 -1.138 0.512; H 0.141 -3.089 3.116; H 1.862 -3.409 3.168; O -2.227 0.293 0.643; O 2.186 0.043 -0.911; O -0.482 -1.374 -1.438; O -0.421 1.471 -1.323; O 0.579 1.362 1.410; H -2.363 0.066 1.577; H -2.835 -0.289 0.160; H 2.632 0.905 -0.921; H 2.264 -0.297 -1.817; H -0.853 -2.191 -1.064; H -1.141 -1.053 -2.077; H 0.365 1.976 -1.595; H -1.048 2.127 -0.975; H 1.286 1.039 1.994; H 0.909 2.197 1.037", "its_clusters_with_outer_waters": [{"hydrogen_bonds_given_to_the_outer_waters": 11, "hydrogen_bonds_taken_from_them": 4, "ωB97M-V_charge_on_them_e": 0.54, "B3LYP-D4_bonds_to_the_centre_Å": {"carbonyl O of CH₄N₂O": [2.025], "H₂O": [1.992, 2.006, 2.058, 2.404, 2.432]}, "ωB97M-V_chemical_potential_less_that_with_no_outer_waters_kJ_per_mol": -13.6}], "the_first_cluster's_B3LYP-D4_atoms_Å": "Cu 0.000 0.000 0.000; N 2.712 -1.608 1.115; C 1.576 -1.839 1.804; N 1.645 -2.616 2.896; O 0.465 -1.318 1.466; H 3.533 -2.169 1.345; H 2.625 -1.200 0.177; H 0.810 -2.781 3.448; H 2.524 -3.073 3.140; O -2.264 0.339 0.733; O 2.112 -0.101 -1.201; O -0.469 -1.566 -1.163; O -0.521 1.321 -1.490; O 0.524 1.456 1.254; H -2.562 0.137 1.646; H -2.887 -0.138 0.138; H 2.692 0.695 -1.182; H 1.989 -0.327 -2.134; H -1.092 -2.206 -0.729; H -0.955 -1.262 -1.972; H 0.215 1.952 -1.696; H -1.262 1.904 -1.176; H 1.487 1.436 1.499; H 0.327 2.385 0.968; O -0.007 3.987 0.434; H 0.517 3.945 -0.402; H 0.351 4.728 0.947; O 4.468 -3.463 2.655; H 5.194 -3.162 3.223; H 4.707 -4.371 2.411; O -2.447 2.853 -0.327; H -1.743 3.401 0.077; H -2.507 2.051 0.244; O 4.078 2.339 4.159; H 3.576 2.053 4.938; H 4.996 2.096 4.358; O -1.794 -2.572 2.490; H -2.376 -1.867 2.843; H -0.993 -2.086 2.188; O 3.593 2.160 -0.711; H 3.568 1.954 0.257; H 4.525 2.272 -0.951; O 3.145 1.306 1.817; H 3.269 0.339 1.813; H 3.496 1.639 2.681; O -3.800 -1.081 -1.083; H -4.766 -1.136 -1.035; H -3.457 -1.950 -0.765; O -2.004 -0.466 -3.134; H -1.592 0.361 -2.817; H -2.775 -0.599 -2.538; O -2.368 -3.162 -0.061; H -2.250 -3.039 0.921; H -2.403 -4.116 -0.222; O -3.212 -0.292 3.296; H -4.176 -0.246 3.392; H -2.857 0.177 4.068; O 1.363 3.261 -1.801; H 1.518 3.736 -2.631; H 2.247 2.956 -1.479"}, {"species": "[Cu(CH₄N₂O)(H₂O)₂]⁺", "spin": "singlet", "coordination_number": 3, "shape": "distorted T-shaped", "opposite_each_other": ["H₂O and carbonyl O of CH₄N₂O"], "bonds_to_the_centre": [{"donor": "carbonyl O of CH₄N₂O", "B3LYP-D4_lengths_Å": [1.914], "ωB97M-V_bond_orders": [0.22]}, {"donor": "H₂O", "B3LYP-D4_lengths_Å": [1.966, 2.363], "ωB97M-V_bond_orders": [0.17, 0.06]}], "ωB97M-V_charges_e": {"Cu": 0.74, "CH₄N₂O": 0.09, "H₂O, on average": 0.08}, "most_positive_proton": {"on": "O", "ωB97M-V_charge_e": 0.442, "B3LYP-D4_bond_length_Å": 0.972}, "ωB97M-V_levels_eV": {"highest filled": -8.879, "lowest empty": 0.475}, "ωB97M-V_dipole_D": 5.22, "ωB97M-V_SMD_solvation_energy_kJ_per_mol": -269.4, "B3LYP-D4_zero_point_energy_kJ_per_mol": 294.6, "symmetry_number": 1, "searched": {"relaxations by the learned potential": 176, "constitutions ranked by DFT": 18, "forms that DFT began to relax": 9}, "other_forms": [{"form": "[Cu(CH₄N₂O)(H₂O)]⁺", "spin": "singlet", "shape": "linear", "donors": {"carbonyl O of CH₄N₂O": 1, "H₂O": 1}, "free_energy_above_it_with_no_outer_waters_kJ_per_mol": {"ωB97M-V": -4.2, "PBE0-D3(BJ)": -4.9, "r²SCAN-D4": -1.8, "LC-ωPBE-D3(BJ)": -8.0}}, {"form": "[Cu(CH₄N₂O)(H₂O)₃]⁺", "spin": "singlet", "shape": "tetrahedral", "donors": {"amide N of CH₄N₂O": 1, "H₂O": 3}, "free_energy_above_it_with_no_outer_waters_kJ_per_mol": {"ωB97M-V": 18.5, "PBE0-D3(BJ)": 17.7, "r²SCAN-D4": 15.6, "LC-ωPBE-D3(BJ)": 20.3}}], "B3LYP-D4_harmonic_wavenumbers_cm⁻¹": "38 64 73 112 116 133 159 179 190 202 272 290 341 355 398 427 463 542 615 638 678 773 1036 1060 1140 1493 1556 1570 1589 1610 1632 3442 3569 3644 3698 3744 3757 3814 3836", "B3LYP-D4_atoms_Å": "Cu 0.000 0.000 0.000; N -0.955 3.545 1.861; C -0.202 2.511 1.443; N 1.103 2.487 1.755; O -0.750 1.587 0.763; H -1.940 3.566 1.621; H -0.564 4.307 2.408; H 1.675 1.696 1.453; H 1.525 3.230 2.303; O 0.210 -1.650 -1.048; O 2.261 0.017 0.686; H 0.837 -2.291 -0.673; H -0.599 -2.154 -1.238; H 2.489 -0.732 1.260; H 2.878 -0.044 -0.061", "forms_compared_with_outer_waters": {"about": "Each is from its own search, and as DFT left it. Their free energies are by ωB97M-V and the learned potential's vibrations, and are unsure by about 10 kJ/mol. ", "forms": [{"form": "[Cu(CH₄N₂O)(H₂O)₂]⁺", "spin": "singlet", "shape": "T-shaped", "donors": {"carbonyl O of CH₄N₂O": 1, "H₂O": 2}, "free_energy_kJ_per_mol": 0}, {"form": "[Cu(CH₄N₂O)(H₂O)₃]⁺", "spin": "singlet", "shape": "tetrahedral", "donors": {"carbonyl O of CH₄N₂O": 1, "H₂O": 3}, "free_energy_kJ_per_mol": 6}, {"form": "[Cu(CH₄N₂O)(H₂O)₃]⁺", "spin": "singlet", "shape": "tetrahedral", "donors": {"amide N of CH₄N₂O": 1, "H₂O": 3}, "free_energy_kJ_per_mol": 16}, {"form": "[Cu(CH₄N₂O)(H₂O)]⁺", "spin": "singlet", "shape": "linear", "donors": {"carbonyl O of CH₄N₂O": 1, "H₂O": 1}, "free_energy_kJ_per_mol": 25}]}, "its_clusters_with_outer_waters": [{"hydrogen_bonds_given_to_the_outer_waters": 6, "hydrogen_bonds_taken_from_them": 2, "ωB97M-V_charge_on_them_e": 0.26, "B3LYP-D4_bonds_to_the_centre_Å": {"carbonyl O of CH₄N₂O": [1.931], "H₂O": [1.949, 2.318]}, "ωB97M-V_chemical_potential_less_that_with_no_outer_waters_kJ_per_mol": -3.0}], "the_first_cluster's_B3LYP-D4_atoms_Å": "Cu 0.000 0.000 0.000; N -1.313 3.595 1.556; C -0.549 2.504 1.374; N 0.570 2.369 2.100; O -0.904 1.625 0.521; H -2.159 3.700 1.008; H -1.040 4.306 2.235; H 1.154 1.541 1.960; H 0.827 3.091 2.772; O 0.296 -1.584 -1.097; O 1.866 -0.148 1.368; H 0.915 -2.265 -0.710; H -0.537 -2.051 -1.379; H 1.682 -0.999 1.834; H 2.597 -0.362 0.746; O -3.874 -0.976 -0.935; H -3.494 -0.075 -1.123; H -3.962 -1.017 0.029; O 1.261 -2.667 2.344; H 1.832 -3.038 3.033; H 1.567 -3.082 1.506; O 2.005 -4.816 -2.454; H 2.798 -5.312 -2.706; H 1.865 -4.164 -3.183; O 2.267 -0.717 -2.835; H 1.452 -0.884 -2.305; H 2.158 0.164 -3.224; O -2.012 -2.674 -1.874; H -2.221 -3.584 -1.616; H -2.735 -2.099 -1.498; O -0.939 0.756 -3.516; H -0.104 0.808 -3.026; H -0.983 -0.182 -3.834; O 2.144 -3.291 -0.199; H 2.878 -2.647 -0.312; H 2.180 -3.901 -0.979; O -2.772 1.435 -1.539; H -2.148 1.197 -2.267; H -2.187 1.635 -0.777; O -1.119 -1.852 -4.369; H -1.493 -2.238 -3.545; H -0.216 -2.232 -4.431; O 3.726 -1.024 -0.517; H 4.680 -0.863 -0.555; H 3.371 -0.808 -1.412; O 1.523 -2.865 -4.363; H 1.967 -2.969 -5.218; H 1.920 -2.062 -3.948; O 0.336 4.924 3.636; H 0.860 5.722 3.462; H 0.089 4.993 4.571"}], "run_times": ["a search by a learned potential (OrbMol-v2, with a cheap continuum), with single points and forces by B3LYP-D4 in C-PCM water in PySCF, 2 runs (21 to 24 atoms): 527 to 936 s each on 8 vCPUs (AMD EPYC).", "relaxation of the likeliest forms by B3LYP-D4 in C-PCM water, in PySCF, 2 runs (18 to 24 atoms): 403 to 1,693 s each on 8 vCPUs (Intel Xeon).", "a search by a learned potential (OrbMol-v2, with a cheap continuum), with single points by B3LYP-D4 in C-PCM water in PySCF (3 atoms): 18 s on 8 vCPUs (AMD EPYC).", "relaxation of the likeliest forms by B3LYP-D4 in C-PCM water, in PySCF (3 atoms): 17 s on 4 vCPUs (AMD EPYC).", "vibrations by B3LYP-D4 in C-PCM water, in PySCF, 3 runs (2 to 12 atoms): 5 to 211 s each on 4 vCPUs (AMD EPYC).", "def2-TZVPD single points in PySCF, in four functionals in SMD water, and in ωB97M-V also in C-PCM and a vacuum, 10 runs (2 to 24 atoms): 5 to 1,179 s each on 4 vCPUs (AMD EPYC, Intel Xeon).", "vibrations by B3LYP-D4 in C-PCM water, in PySCF, 4 runs (15 to 24 atoms): 184 to 767 s each on 16 vCPUs (AMD EPYC, Intel Xeon).", "a search of outer waters by a learned potential (OrbMol-v2, with a cheap continuum), 5 runs (48 to 60 atoms): 835 to 1,120 s each on 32 vCPUs (AMD EPYC).", "relaxation with outer waters by B3LYP-D4 in C-PCM water, in PySCF (60 atoms): 1,063 s on 32 vCPUs (AMD EPYC).", "vibrations with outer waters by B3LYP-D4 in C-PCM water, in PySCF, 6 runs (51 to 60 atoms): 1,218 to 2,672 s each on 32 vCPUs (AMD EPYC).", "def2-TZVPD single points in PySCF, in three functionals in SMD water (60 atoms): 1,384 s on 32 vCPUs (Intel Xeon).", "a search for forms with more bound waters by a learned potential (OrbMol-v2, with a cheap continuum), with single points by B3LYP-D4 in C-PCM water in PySCF (18 atoms): 69 s on 8 vCPUs (AMD EPYC).", "relaxation with outer waters by B3LYP-D4 in C-PCM water, in PySCF, 4 runs (48 to 54 atoms): 469 to 804 s each on 16 vCPUs (AMD EPYC, Intel Xeon).", "def2-TZVPD single points in PySCF, in three functionals in SMD water, 4 runs (48 to 54 atoms): 913 to 1,586 s each on 16 vCPUs (AMD EPYC).", "relaxation by B3LYP-D4 in C-PCM water, in PySCF (2 atoms): 17 s on 4 vCPUs (AMD EPYC)."]}